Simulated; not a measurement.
{"formula": "Y5Ge2Bi", "space_group": "I4/mcm", "property": "magnetic moments under pressure", "method": {"name": "r²SCAN, from cells of slightly less and more volume with the shape and atoms relaxed, at 0 K", "program": "dft", "known_error": "In our tests of r²SCAN on three strongly magnetic metals, the net moment's fall with pressure was within 12% of the measured one in two of them, but three times too small in YFe₂, and in 29 crystals whose d ln m/d ln V was 1 or more, another meta-GGA found no magnetic order in half, and typically differed by a factor of two in the rest."}, "notes": ["The values leave out spin–orbit coupling."], "caution": "The crystal's structure or ground state is in some doubt; see the notes after the results.", "structure": {"cell": {"a": 7.917, "c": 13.659}, "sites": [["Y", "4c", 0, 0, 0], ["Y", "16l", 0.1544, 0.6544, 0.1397], ["Ge", "8h", 0.3486, 0.8486, 0], ["Bi", "4a", 0, 0, 0.25]], "relaxed_in": "r²SCAN", "starting_structure": "a calculated one from the Alexandria database"}, "values": {"log_moment_slope_with_log_volume": 0.16, "hydrostatic_bulk_modulus_GPa": 63.6}, "ground_state": {"method": "r²SCAN", "program": "dft", "energy_above_hull_meV_per_atom": 36, "magnetic_order": "ferromagnetic"}, "notes_on_the_results": {"notes": ["With 2% less and more volume (steps of 0.02 in ln V), and the shape and atoms relaxed, in the same magnetic order, the pressure changes by +1.32 and −1.22 GPa, which is a bulk modulus of 63.6 GPa. Each 1% of volume changes a by 0.32% and c by 0.36%.", "The integral of the spin density's size, which is 0.29 μB per atom, changes by −0.24% when squeezed and by +0.41% when stretched, so d ln m/d ln V is 0.16. The net moment changes by −0.004 and +0.006 μB per formula unit.", "The remaining notes are on the crystal's structure and ground state.", "DFT often gives a metal weak moments that the real one lacks, so this one's may not be real."]}, "run_times": {"this_property": ["r²SCAN relaxation in a fixed cell, 5 runs (16 atoms, 200 k-points, spin-polarised): from 46 s (2 steps) to 97 s (3 steps) on 16 vCPUs (Intel Xeon), summing to 5.8 min."]}}